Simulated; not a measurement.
{"formula": "LiNbAs2O7", "space_group": "P1", "property": "point defect", "of": {"defect": "O vacancy", "site": ["O", "1a", 0.9639, 0.0148, 0.636]}, "method": {"name": "r²SCAN supercell at one k-point, searched from several starting structures in PBEsol, corrected for its size, and set against HSE06's band edges", "program": "VASP 6.6.1, with our DFT code for the band edges and the permittivity, and pydefect 0.10.1 for the correction", "known_error": "Seven anion vacancies' levels were 0.6 eV from measured ones on average; formation energies were 0.5 eV off for Schottky and Frenkel pairs, nearly all in halides, and a like calculation of neutral oxygen vacancies was 0.8 eV off."}, "notes": ["The remaining notes are on the crystal's structure and ground state.", "In a wide-gap oxide of Ti, V, Nb, Ta, Mo or W, the gap in r²SCAN is typically 0 to 15% below the measured edge of absorption, by our tests."], "caution": "Some of these results are doubtful; see the notes after them.", "structure": {"cell": {"a": 5.055, "b": 5.184, "c": 6.157, "alpha": 109.6, "beta": 100.72, "gamma": 98.46}, "sites": [["Li", "1a", 0, 0, 0], ["Nb", "1a", 0.6222, 0.1454, 0.419], ["As", "1a", 0.1133, 0.7412, 0.5537], ["As", "1a", 0.466, 0.5383, 0.96], ["O", "1a", 0.2137, 0.705, 0.8228], ["O", "1a", 0.3211, 0.1767, 0.2532], ["O", "1a", 0.3975, 0.8043, 0.4601], ["O", "1a", 0.6309, 0.4143, 0.732], ["O", "1a", 0.7106, 0.8586, 0.133], ["O", "1a", 0.8906, 0.4387, 0.3637], ["O", "1a", 0.9639, 0.0148, 0.636]], "relaxed_in": "r²SCAN", "starting_structure": "a calculated one from the Alexandria database"}, "values": {"host_band_gap_eV": 4.29, "stable_charges": [2, 0, -2], "transition_levels": [{"charges": "+2/0", "above_valence_band_eV": 1.91, "below_conduction_band_eV": 2.38}, {"charges": "0/-2", "above_valence_band_eV": 2.84, "below_conduction_band_eV": 1.45}], "formation_energy_with_fermi_level_at_valence_band_top_eV": {"+2": -3.0, "+1": -0.26, "0": 0.82, "-1": 4.32, "-2": 6.5}, "formation_energy_with_fermi_level_in_mid_gap_eV": 0.82, "growth_for_these_energies": {"favours_the_defect": "most", "chemical_potentials_from_elements_at_0_K_eV": {"O": -1.45}, "in_equilibrium_with": ["the phases into which the crystal would decompose, in its place", "solid As₂O₃ from the Materials Project", "solid NbO(AsO₄) from OQMD", "solid Nb₉O₂₁(AsO₄) from the Materials Project"]}}, "ground_state": {"method": "r²SCAN", "program": "our DFT code", "energy_above_hull_meV_per_atom": 50, "magnetic_order": "none"}, "notes_on_the_results": {"notes": ["From another starting structure this defect rearranged the whole cell, so a lower form exists, its energies are upper limits, and its levels may be wrong.", "Charges from +2 to −2 were calculated, in a supercell of 66 atoms whose images lie 10.1 Å apart. There, at one mean-value k-point, away from Γ, VASP relaxed 14 defect structures with PBEsol, and then, with r²SCAN, the best at each charge that the defect held. A relaxation stops, often at its first step in the second functional, once it is predicted to gain under 4 meV more in the first or 8 meV in the second, and that gain is counted. One that runs out of steps may have up to 50 meV left. The size correction (after Kumagai and Oba) uses a static permittivity of 9.3 to 15.9 by axis. Of three sites it is on the one that is lowest at a charge of 0, by 0.19 and 2.38 eV in PBEsol. Its other charges were started only there, and on another site its levels may differ. Of the seven sites that O has, only three were calculated.", "Aligned by the mean electrostatic potential, HSE06's valence-band top lies 0.52 eV below r²SCAN's, and its conduction-band bottom 0.46 eV above r²SCAN's, whose gap is 3.31 eV with the supercell's settings. Unless it is said below, a deep level stays put while those edges move, so its depth changes by that edge's shift.", "The level (+2/0) takes more than one electron at once (negative U), and there the charge +1 lies 0.83 eV higher. The level (0/−2) takes more than one electron at once (negative U), and there the charge −1 lies 0.66 eV higher.", "At a charge of 0, one O atom nearby moves 2.5 Å, into the empty site (so that the vacancy is then on that atom's site), and then has 1 As at 1.72 Å. At a charge of +2, one O atom nearby moves 2.7 Å, into the empty site (so that the vacancy is then on that atom's site), and then has 1 As at 1.79 Å and 1 Nb at 1.92 Å, while one other O atom moves 1.7 Å, and 4 atoms have between them formed 2 As–O bonds of 1.75 to 1.79 Å. At a charge of −2, one O atom nearby moves 1.8 Å, to lie between two empty sites, and then has 1 Nb at 1.83 Å and 1 Li at 2.07 Å.", "These energies put the crystal 50 meV per atom above its competing phases of other formulas, so it is taken as level with them, which narrows the chemical potentials' range or fixes them.", "At a charge of +2 at least one starting structure didn't settle, or rearranged the whole cell, and is left out.", "O₂ is taken as no richer than at 1000 K and 1 bar, and all else is at 0 K. With the Fermi level less than 1.50 eV above the valence-band top, or less than 1.04 eV below the conduction-band bottom, its energy is below zero, so it would form until it had pushed the Fermi level back. No growth is in equilibrium with so unstable a crystal. Its own atoms' chemical potentials are on average 0.05 eV higher than those that are used, and one element's may be many times that, which would shift the formation energies, but not the levels.", "At a charge of 0 and +2 the vacancy has moved from the site that is named to a neighbouring one, which may be of another kind. Only the nearest neighbours are listed, so longer bonds may be left out. In such a compound of Nb, HSE06's gap may be too wide as well as too narrow, and the levels' depths err with it. The edges' error also passes into the formation energies of charged states, and of those with a shallow or localised carrier."]}, "run_times": {"this_property": ["Our DFT code, r²SCAN single point (11 atoms, 80 k-points): 26 s on 4 vCPUs (Intel Xeon).", "Our DFT code, HSE06 single point with band energies (11 atoms, 45 k-points, bands at 3 k-points): 55 s on 16 vCPUs (Intel Xeon).", "Our DFT code, r²SCAN single point with band energies (11 atoms, 140 k-points, bands at 4 k-points): 39 s on 4 vCPUs (Intel Xeon).", "Our DFT code, r²SCAN DFPT Γ-point phonons, permittivity and Born charges with their ground state (11 atoms, 80 k-points, further k-points of its own for the field's response): 47 s on 16 vCPUs (Intel Xeon).", "pydefect, finite-size charge corrections, 14 runs: 2 to 4 s each on 4 vCPUs, summing to 37 s.", "Its runs, timed or not, include those on the perfect crystal, and any on an element, but not those behind its hull of competing phases."]}}